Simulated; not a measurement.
{"formula": "Hf3N4", "space_group": "I-43d", "property": "point defect", "of": {"defect": "Sc on Hf's site"}, "method": {"name": "r²SCAN supercell at one k-point, searched from several starting structures in PBEsol, relaxed in VASP, given its energies by single points in our DFT code, corrected for its size, and set against HSE06's band edges", "program": "VASP 6.6.1 for the supercells' structures, with our DFT code for their energies, our DFT code for the band edges and the permittivity, and pydefect 0.10.1 for the correction", "known_error": "Twenty-four acceptors' levels were 0.26 eV from measured ones on average, and mostly too deep; formation energies were 0.5 eV off for Schottky and Frenkel pairs, nearly all in halides, and a like calculation of neutral oxygen vacancies was 0.8 eV off. All those tests but the oxygen vacancies' had VASP's energies for the supercells, and not our DFT code's. The cells weren't relaxed again in our DFT code, which would usually change the energies only slightly."}, "notes": ["Charges from +1 to −1 were calculated, in a supercell of 56 atoms whose images lie 9.5 Å apart. There, at one mean-value k-point, away from Γ, VASP relaxed eight defect structures with PBEsol, and then, with r²SCAN, the best at each charge that the defect held. A relaxation stops, often at its first step in the second functional, once it is predicted to gain under 4 meV more in the first or 8 meV in the second, and that gain is counted. One that runs out of steps may have up to 50 meV left. The size correction (after Kumagai and Oba) uses a static permittivity of 41.", "Where Sc has a partly filled d or f shell, its levels are less sure, since r²SCAN misplaces such a shell.", "Only the nearest neighbours are listed, so longer bonds may be left out.", "The remaining notes are on the crystal's structure and ground state.", "The measured crystal that matches it was made under high pressure, and may be only metastable at normal pressure.", "A real form can lie above another if it is made at high pressure or temperature. DFT can also misrank two forms, as r²SCAN puts rutile above anatase, and hcp Co above bcc.", "The gap in r²SCAN is typically 20 to 30% too narrow, by our tests.", "With spin–orbit coupling a gap in r²SCAN is usually too narrow, so it needn't be nearer the real one than the gap without."], "caution": "Some of these results are doubtful; see the notes after them.", "values": {"host_band_gap_eV": 1.95, "stable_charges": null, "transition_levels": [{"charges": "0/-1", "above_valence_band_eV": null, "below_conduction_band_eV": null}], "formation_energy_with_fermi_level_at_valence_band_top_eV": {"0": 1.59, "-1": 1.6}, "formation_energy_with_fermi_level_in_mid_gap_eV": 0.62, "growth_for_these_energies": {"chemical_potentials_from_elements_at_0_K_eV": {"Sc": -4.44, "Hf": -4.17}, "in_equilibrium_with": ["solid Hf₄N₅ from Alexandria", "solid Sc₅HfN₆ from Alexandria"]}}, "structure": {"cell": {"a": 6.708}, "sites": [["Hf", "12a", 0.375, 0, 0.25], ["N", "16c", 0.0649, 0.0649, 0.0649]], "relaxed_in": "r²SCAN", "starting_structure": "a measured one from the Crystallography Open Database"}, "ground_state": {"method": "r²SCAN", "program": "our DFT code", "energy_above_hull_meV_per_atom": 87, "magnetic_order": "none"}, "notes_on_the_results": {"notes": ["Aligned by the mean electrostatic potential, HSE06's valence-band top lies 0.41 eV below r²SCAN's, and its conduction-band bottom 0.18 eV above r²SCAN's, whose gap is 1.36 eV with the supercell's settings. These values leave out spin–orbit coupling, which narrows the ground state's gap by 0.11 eV. Unless it is said below, a deep level stays put while those edges move, so its depth changes by that edge's shift.", "The formation energies and levels are from single points in our DFT code with r²SCAN, at the same k-point, on the structures that VASP relaxed: the perfect cell's and the defect's at charges of +1, 0 and −1. The elements' energies are our DFT code's too, as the chemical potentials are. The structures, the spins, the orbitals that decide which states count and the band masses are VASP's. So are r²SCAN's own gap and band edges above.", "At a charge of −1, it has 8 N at 2.21 to 2.50 Å, where Hf had 8 N at 2.19 to 2.46 Å.", "By these energies the crystal can't form from N₂ at 1000 K and 1 bar (−1.03 eV for N), so the growth that needs the least of that gas is taken, whether or not it is the best.", "With the Fermi level less than 0.35 eV below the conduction-band bottom its energy is below zero, so it would form until it had pushed the Fermi level back.", "With two or more holes, this defect may have a lower structure than the search found, since the atoms around it can then bond or move in more ways than were tried. So the values that this is likeliest to change aren't given, and the others are for the structures that were found.", "The remaining notes are on the crystal's structure and ground state.", "The crystal lies 87 meV per atom above another structure of this formula, one from OQMD in space group C2/m."]}, "run_times": {"this_property": ["Our DFT code, HSE06 single point with band energies (14 atoms, 5×5×5 k-mesh, bands at 1 k-point): 54 s on 16 vCPUs (AMD EPYC).", "Our DFT code, r²SCAN single point with band energies (14 atoms, 5×5×5 k-mesh, bands at 4 k-points): 10 s on 4 vCPUs (AMD EPYC).", "Our DFT code, r²SCAN DFPT Γ-point phonons, permittivity and Born charges with their ground state (14 atoms, 6×6×6 k-mesh, further k-points of its own for the field's response): 65 s on 16 vCPUs (AMD EPYC).", "pydefect, finite-size charge corrections, 7 runs: 2 to 4 s each on 4 vCPUs (AMD EPYC), summing to 18 s.", "Our DFT code, r²SCAN single point, 4 runs (56 atoms, 1 k-point): from 35 s to 87 s (spin-polarised) on 4 vCPUs (Intel Xeon), summing to 3.7 min.", "Its runs, timed or not, include those on the perfect crystal, and any on an element, but not those behind its hull of competing phases."]}}